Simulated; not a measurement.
{"formula": "Cs2CuCdBr5", "space_group": "Cmc2_1", "property": "Bader charges", "method": {"name": "r²SCAN+rVV10, with Bader's analysis of the density", "program": "our DFT code", "known_error": "In our tests on over 100 crystals, our DFT code's and VASP's mean charges of an element differed by 0.01 e in the median, and by about 0.3 e at most, in perchlorates, where our DFT code's match a calculation with all the electrons."}, "notes": ["Sites are numbered by element in the order of the structure's list, and are given only where an element's atoms differ by 0.05 e or more.", "A Bader charge is not an oxidation state: in a salt it's usually smaller, and in an alloy it also counts how the atoms share the space.", "Our own script averages the atoms' charges, and gives any maximum of the density on a bond between two like atoms of a non-metal or metalloid to those atoms.", "The remaining notes are on the crystal's structure and ground state.", "r²SCAN binds monovalent Cu in halides too weakly against divalent Cu and the metal, by 0.3 to 0.5 eV for each Cu atom in our tests against measurement. So it makes the real CuCl, CuBr and CuI unstable, and halides with less Cu too stable.", "r²SCAN+rVV10 puts Cu's and Ag's filled d levels too high, so such a compound's gap is typically 1 to 2 eV too narrow, and can close."], "values": {"mean_charges_e": {"Cs": 0.84, "Cu": 0.52, "Cd": 1.09, "Br": -0.66}, "charges_of_unlike_sites_e": {"Br1": -0.58, "Br2": -0.66, "Br3": -0.65, "Br4": -0.68, "Br5": -0.71}, "mean_basin_volumes_Å3": {"Cs": 37.3, "Cu": 16.4, "Cd": 17.5, "Br": 38.2}}, "structure": {"cell": {"a": 4.275, "b": 20.929, "c": 13.877}, "sites": [["Cs", "4a", 0, 0.1134, 0], ["Cs", "4a", 0, 0.1271, 0.393], ["Cu", "4a", 0, 0.4228, 0.2565], ["Cd", "4a", 0, 0.2131, 0.6786], ["Br", "4a", 0, 0.0811, 0.6646], ["Br", "4a", 0, 0.2823, 0.0462], ["Br", "4a", 0, 0.3047, 0.317], ["Br", "4a", 0, 0.3397, 0.6959], ["Br", "4a", 0, 0.4954, 0.3872]], "relaxed_in": "r²SCAN+rVV10", "starting_structure": "a calculated one from the Alexandria database"}, "ground_state": {"method": "r²SCAN+rVV10", "program": "our DFT code", "energy_above_hull_meV_per_atom": 46, "magnetic_order": "none"}, "notes_on_the_results": {"notes": ["The basins leave out 3% of the cell, where the density is under 0.001 electrons per bohr³."]}, "run_times": {"this_property": ["Our DFT code, r²SCAN+rVV10 single point with Bader charges (18 atoms, 81 k-points): 66 s on 16 vCPUs (Intel Xeon)."]}}